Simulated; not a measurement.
{"material": "P2₁3 RhSi(110) on P6₃/mcm Sc₅Si₃(10-10)", "family": "joints between two conductors", "design": {"substrate": "Sc5Si3", "film": "RhSi", "fit": 1}, "method": "One abrupt interface between two stoichiometric slabs in vacuum, at 0 K, with the film strained to the substrate. Indices are on the axes of each space group's standard setting. Each crystal was relaxed beforehand in r²SCAN+rVV10 in VASP. The learned potential PET-MAD ranked its faces and endings, and with D3 chose the arrangement, and but for magnetic metals and some other magnets set the film's thinning and inner displacements and each slab's far face, which DFT holds as they are. r²SCAN+rVV10 in our DFT code (PAW, 480 eV, dipole correction) relaxed up to 6 Å on each side of the interface, and the same atoms of each slab alone, for up to three pairs of endings. The values are those of the pair with the highest work of separation less the cost of its two cuts, which is the potential's less what the bare slabs gain in DFT.", "check_against_measurements": {"summary": "The works were compared with published values for 30 pairs. The 6 pairs of solid elements, whose values rest on estimated surface energies, were 0.27 J/m² off (root mean square), but the 24 of a metal on a carbide, nitride or boride, mostly measured as liquid drops and then raised by 28% (the median by which the solid metals' calculated surface energies exceed their liquids' measured surface tensions), were 1.3 J/m² too high on average, and their differences hardly beat predicting none (1.15 against 1.26 J/m²). The work functions of 41 faces, nearly all of elements, were 0.31 eV off, and 0.11 eV too low on average. Works between other compounds, and the distance, are unchecked. About a fifth of the library was added after this comparison: most of its magnets, ordered alloys and semimetals, every crystal of over 24 atoms, and those with Pr, Nd or a noble gas.", "properties": {"work of separation": {"bar": "missed, with an error in a change of 1.18 J/m², against a bar of 0.45 and 1.44 for predicting no change", "least_change_taken_as_resolved": "1.45 J/m²"}, "contact potential": {"bar": "missed, with an error in a change of 0.41 eV, against a bar of 0.30 and 0.82 for predicting no change", "least_change_taken_as_resolved": "0.45 eV"}}}, "warnings": ["Nothing tests how far the two crystals would react in time, or whether this interface could be grown. Other faces, endings or oxygen contents can give very different values."], "substrate": {"formula": "Sc5Si3", "space_group": "P6_3/mcm", "lattice_lengths_A": [7.882, 7.882, 5.826], "face": "(10-10)", "cells_in_the_ending": 1, "outer_planes_before_relaxing": "Sc₂, Sc₂ at 0.6 Å, Si₂ at 1.0 Å, Si₂ at 2.5 Å", "on_the_relaxed_bare_face": "each element's outermost atom lies at a depth of 0.0 Å for Sc and 0.7 Å for Si", "bare_work_function_eV": 3.12}, "film": {"formula": "RhSi", "space_group": "P2_13", "lattice_lengths_A": [4.678, 4.678, 4.678], "face": "(110)", "cells_in_the_ending": 1, "outer_planes_before_relaxing": "Si, RhSi at 0.6 Å, Rh at 1.2 Å, Rh at 1.6 Å", "on_the_relaxed_bare_face": "each element's outermost atom lies at a depth of 0.0 Å for Si and 0.6 Å for Rh", "note": "The lattice lengths are the unstrained crystal's, and the bare levels the strained film's.", "bare_work_function_eV": 5.09}, "fit": "3 cells of RhSi(110) on 2 of Sc₅Si₃(10-10), with [1-11] along [1-210], in 91.8 Å² and 160 atoms; the film is strained by +1.7% and −2.7% in the plane and +0.6% along its normal", "values": {"work_of_separation_J_per_m2": 3.28, "shortest_distance_across_A": 2.44, "contact_potential_eV": 1.96}, "standard_errors": {}, "definitions": {"work_of_separation_J_per_m2": "The energy to part the interface into two relaxed slabs, with the film still strained.", "shortest_distance_across_A": "The shortest distance between an atom of the substrate and one of the film.", "contact_potential_eV": "The film's work function less the substrate's, on the bare faces that join."}, "search": ["the learned potential PET-MAD, with D3's dispersion, relaxed 30 placings of 3 pairs of endings, and has a work of separation of 3.56 J/m² for this one", "Sc₅Si₃ ends, before relaxing and in one cell of its face, in Sc₂, Sc₂ at 0.6 Å, Si₂ at 1.0 Å, Si₂ at 2.5 Å", "RhSi ends, before relaxing and in one cell of its face, in Si, RhSi at 0.6 Å, Rh at 1.2 Å, Rh at 1.6 Å", "RhSi is chiral, and the search may have laid it in either hand"], "other_endings": ["in the same DFT with Sc₅Si₃ ending in Si₂, Sc₂ at 0.4 Å, Sc₂ at 1.0 Å, Sc₂Si₂ at 2.7 Å, which ranks 0.34 J/m² behind: contact potential +0.45 eV and work of separation 2.95 J/m², with a bare work function of 4.63 eV for Sc₅Si₃ and Si–Si nearest across (its joined cell's furthest atom, of Sc, moved 0.53 Å)", "in the same DFT with Sc₅Si₃ ending in Sc₂Si₂, Sc₂ at 1.6 Å, Sc₂ at 2.3 Å, Si₂ at 2.7 Å, which ranks 0.54 J/m² behind: contact potential +1.75 eV and work of separation 2.73 J/m², with a bare work function of 3.33 eV for Sc₅Si₃ and Si–Si nearest across (its joined cell's furthest atom, of Sc, moved 0.76 Å)"], "bonding": "shortest distance across 2.44 Å (Si–Si, the film's atom first); contacts within 1.17 times their covalent radii and 0.7 Å of both atoms' shortest: Si–Si 3.3 per nm² at 2.44–2.50 Å, Rh–Sc 17.4 per nm² at 2.56–3.40 Å, Si–Sc 19.6 per nm² at 2.59–3.24 Å, Rh–Si 1.1 per nm² at 2.81 Å", "structure": {"cell_A": [[0.0, 7.882, 0.0], [-11.651, 0.0, 0.0], [0.0, 0.0, 40.32]], "symbols": "Sc Sc Si Si Sc Sc Sc Sc Si Si Si Si Sc Sc Sc Sc Sc Sc Si Si Sc Sc Sc Sc Si Si Si Si Sc Sc Sc Sc Sc Sc Si Si Sc Sc Sc Sc Si Si Si Si Sc Sc Sc Sc Sc Sc Si Si Sc Sc Sc Sc Si Si Si Si Sc Sc Sc Sc Si Rh Si Rh Rh Rh Si Si Si Rh Si Rh Rh Rh Si Si Si Rh Si Rh Rh Rh Si Si Si Rh Si Rh Rh Rh Si Si Si Rh Si Rh Rh Rh Si Si Si Rh Si Rh Rh Rh Si Si Si Rh Si Rh Rh Rh Si Si Si Rh Si Rh Rh Rh Si Si Si Rh Si Rh Rh Rh Si Si Si Rh Si Rh Rh Rh Si Si Si Rh Si Rh Rh Rh Si Si Si Rh Si Rh Rh Rh Si Si", "substrate_atoms": 64, "positions_from_the_learned_potential_A": [[-1.46, 6.18, 7.32], [-4.37, 1.7, 7.32], [-1.45, 0.97, 7.43], [-4.38, 6.91, 7.43], [-1.46, 2.97, 9.04], [-4.37, 4.91, 9.04], [-5.82, 7.88, 9.64], [-2.91, 0.0, 9.63], [-4.37, 2.41, 9.97], [-1.46, 5.48, 9.97], [-1.45, 1.56, 11.5], [-4.36, 6.33, 11.49], [-5.82, 3.94, 11.88], [-2.91, 3.94, 11.88], [-4.37, 0.95, 12.5], [-1.46, 6.93, 12.5], [-1.46, 1.9, 14.15], [-4.37, 5.98, 14.15], [-1.46, 4.77, 14.15], [-4.37, 3.11, 14.15], [-1.52, 6.91, 15.77], [-4.37, 0.95, 15.82], [-5.82, 3.88, 16.47], [-2.93, 3.99, 16.32], [-4.41, 6.37, 16.86], [-1.68, 1.5, 16.77], [-1.51, 5.44, 18.2], [-4.02, 2.34, 18.23], [-5.76, 0.25, 18.75], [-2.84, 7.75, 19.12], [-4.31, 4.93, 19.16], [-1.23, 2.85, 19.02], [-7.29, 6.18, 7.32], [-10.19, 1.7, 7.32], [-7.28, 0.97, 7.43], [-10.2, 6.91, 7.43], [-7.28, 2.97, 9.04], [-10.19, 4.91, 9.04], [-11.65, 7.88, 9.64], [-8.74, 0.0, 9.63], [-10.19, 2.41, 9.97], [-7.28, 5.48, 9.97], [-7.28, 1.56, 11.5], [-10.19, 6.33, 11.49], [-11.65, 3.94, 11.88], [-8.74, 3.94, 11.88], [-10.19, 0.95, 12.5], [-7.28, 6.93, 12.5], [-7.28, 1.9, 14.15], [-10.19, 5.98, 14.15], [-7.28, 4.77, 14.15], [-10.19, 3.11, 14.15], [-7.24, 6.93, 15.87], [-10.12, 0.95, 15.77], [-0.01, 3.94, 16.36], [-8.71, 4.01, 16.42], [-10.14, 6.31, 16.81], [-7.31, 1.58, 16.87], [-7.15, 5.55, 18.43], [-10.18, 2.44, 18.14], [-11.63, 7.87, 18.36], [-8.74, 7.87, 18.76], [-10.69, 4.92, 19.4], [-7.67, 2.97, 19.4], [-0.06, 5.58, 33.0], [-6.26, 1.14, 32.47], [-8.54, 0.3, 32.39], [-10.76, 1.15, 31.79], [-9.9, 6.4, 31.59], [-8.3, 2.21, 30.77], [-0.56, 7.3, 31.06], [-6.73, 0.34, 30.24], [-9.7, 0.32, 29.83], [-8.17, 6.4, 29.21], [-10.53, 5.6, 29.23], [-1.19, 6.4, 28.56], [-7.98, 1.15, 28.18], [-10.31, 7.43, 27.58], [-10.3, 2.0, 27.58], [-8.71, 5.6, 26.96], [-0.0, 5.6, 26.52], [-6.21, 1.16, 25.91], [-8.61, 0.34, 25.93], [-10.86, 1.15, 25.35], [-9.92, 6.41, 24.92], [-8.35, 2.19, 24.21], [-0.58, 7.25, 24.35], [-6.76, 0.36, 23.65], [-9.65, 0.37, 23.24], [-8.12, 6.39, 22.72], [-10.59, 5.57, 22.51], [-1.11, 6.52, 21.93], [-7.93, 1.09, 21.47], [-10.25, 7.5, 21.01], [-10.22, 2.07, 20.55], [-8.52, 5.71, 20.52], [-3.94, 0.32, 33.0], [-10.14, 3.77, 32.47], [-0.77, 2.93, 32.39], [-3.0, 3.78, 31.79], [-2.13, 1.14, 31.59], [-0.54, 4.84, 30.77], [-4.44, 2.04, 31.06], [-10.61, 2.97, 30.24], [-1.93, 2.95, 29.83], [-0.4, 1.15, 29.21], [-2.76, 0.34, 29.23], [-5.07, 1.15, 28.56], [-0.22, 3.77, 28.18], [-2.54, 2.17, 27.58], [-2.53, 4.63, 27.58], [-0.95, 0.34, 26.96], [-3.89, 0.35, 26.52], [-10.09, 3.79, 25.91], [-0.84, 2.97, 25.93], [-3.13, 3.79, 25.29], [-2.17, 1.17, 24.94], [-0.6, 4.82, 24.24], [-4.48, 1.99, 24.31], [-10.61, 2.99, 23.65], [-1.99, 3.0, 23.24], [-0.34, 1.16, 22.83], [-2.79, 0.35, 22.49], [-5.07, 1.06, 21.98], [-0.18, 3.68, 21.62], [-2.72, 2.39, 21.06], [-2.11, 4.88, 20.66], [-0.85, 0.7, 20.67], [-7.83, 2.95, 33.0], [-2.38, 6.39, 32.47], [-4.66, 5.55, 32.39], [-6.88, 6.41, 31.79], [-6.02, 3.77, 31.59], [-4.42, 7.47, 30.77], [-8.32, 4.67, 31.06], [-2.84, 5.6, 30.24], [-5.81, 5.57, 29.83], [-4.29, 3.77, 29.21], [-6.65, 2.97, 29.23], [-8.95, 3.78, 28.56], [-4.1, 6.4, 28.18], [-6.42, 4.8, 27.58], [-6.42, 7.26, 27.58], [-4.83, 2.97, 26.96], [-7.77, 2.97, 26.52], [-2.32, 6.42, 25.91], [-4.73, 5.59, 25.93], [-7.0, 6.41, 25.31], [-6.06, 3.79, 24.97], [-4.45, 7.42, 24.26], [-8.35, 4.61, 24.32], [-2.85, 5.6, 23.59], [-5.75, 5.59, 23.27], [-4.41, 3.74, 22.71], [-6.74, 2.92, 22.49], [-8.98, 3.78, 21.87], [-3.97, 6.33, 21.57], [-6.34, 4.8, 20.97], [-6.36, 7.16, 21.18], [-5.04, 2.71, 20.42]], "relaxed_positions_A": [[-1.46, 6.18, 7.32], [-4.37, 1.7, 7.32], [-1.45, 0.97, 7.43], [-4.38, 6.91, 7.43], [-1.46, 2.97, 9.04], [-4.37, 4.91, 9.04], [-5.82, 7.88, 9.64], [-2.91, 0.0, 9.63], [-4.37, 2.41, 9.97], [-1.46, 5.48, 9.97], [-1.45, 1.56, 11.5], [-4.36, 6.33, 11.49], [-5.82, 3.94, 11.88], [-2.91, 3.94, 11.88], [-4.37, 0.95, 12.5], [-1.46, 6.93, 12.5], [-1.46, 1.9, 14.15], [-4.37, 5.98, 14.15], [-1.46, 4.77, 14.15], [-4.37, 3.11, 14.15], [-1.56, 6.9, 15.79], [-4.39, 0.96, 15.83], [-5.8, 3.85, 16.5], [-2.93, 3.99, 16.31], [-4.42, 6.36, 16.89], [-1.73, 1.51, 16.81], [-1.53, 5.41, 18.22], [-3.9, 2.32, 18.27], [-5.76, 0.33, 18.77], [-2.83, 7.73, 19.2], [-4.3, 4.92, 19.19], [-1.16, 2.84, 19.05], [-7.29, 6.18, 7.32], [-10.19, 1.7, 7.32], [-7.28, 0.97, 7.43], [-10.2, 6.91, 7.43], [-7.28, 2.97, 9.04], [-10.19, 4.91, 9.04], [-11.65, 7.88, 9.64], [-8.74, 0.0, 9.63], [-10.19, 2.41, 9.97], [-7.28, 5.48, 9.97], [-7.28, 1.56, 11.5], [-10.19, 6.33, 11.49], [-11.65, 3.94, 11.88], [-8.74, 3.94, 11.88], [-10.19, 0.95, 12.5], [-7.28, 6.93, 12.5], [-7.28, 1.9, 14.15], [-10.19, 5.98, 14.15], [-7.28, 4.77, 14.15], [-10.19, 3.11, 14.15], [-7.23, 6.91, 15.88], [-10.09, 0.96, 15.78], [0.0, 3.95, 16.39], [-8.7, 4.02, 16.41], [-10.1, 6.31, 16.82], [-7.33, 1.58, 16.88], [-7.18, 5.55, 18.41], [-10.14, 2.45, 18.13], [-11.63, 7.87, 18.32], [-8.74, 7.87, 18.76], [-10.68, 4.93, 19.41], [-7.68, 2.97, 19.45], [-0.05, 5.55, 33.05], [-6.25, 1.11, 32.52], [-8.53, 0.27, 32.44], [-10.76, 1.12, 31.84], [-9.89, 6.37, 31.64], [-8.3, 2.19, 30.82], [-0.55, 7.27, 31.11], [-6.72, 0.31, 30.3], [-9.69, 0.29, 29.88], [-8.16, 6.37, 29.26], [-10.52, 5.57, 29.28], [-1.18, 6.38, 28.61], [-7.98, 1.12, 28.23], [-10.3, 7.4, 27.63], [-10.3, 1.97, 27.63], [-8.71, 5.57, 27.01], [0.0, 5.57, 26.57], [-6.2, 1.13, 25.96], [-8.61, 0.31, 25.98], [-10.85, 1.12, 25.4], [-9.92, 6.37, 24.96], [-8.35, 2.17, 24.22], [-0.57, 7.22, 24.4], [-6.75, 0.33, 23.69], [-9.65, 0.34, 23.26], [-8.12, 6.38, 22.75], [-10.58, 5.55, 22.55], [-1.13, 6.49, 21.97], [-7.89, 1.09, 21.43], [-10.24, 7.46, 21.04], [-10.21, 2.07, 20.54], [-8.49, 5.72, 20.54], [-3.94, 0.29, 33.05], [-10.14, 3.74, 32.52], [-0.77, 2.9, 32.44], [-2.99, 3.75, 31.84], [-2.13, 1.12, 31.64], [-0.53, 4.81, 30.82], [-4.43, 2.02, 31.11], [-10.61, 2.94, 30.3], [-1.92, 2.92, 29.88], [-0.4, 1.12, 29.26], [-2.76, 0.31, 29.28], [-5.06, 1.12, 28.61], [-0.21, 3.75, 28.23], [-2.53, 2.14, 27.63], [-2.53, 4.6, 27.63], [-0.94, 0.32, 27.01], [-3.88, 0.32, 26.57], [-10.08, 3.76, 25.96], [-0.84, 2.94, 25.98], [-3.11, 3.77, 25.34], [-2.18, 1.14, 24.97], [-0.6, 4.8, 24.26], [-4.47, 1.97, 24.36], [-10.63, 2.96, 23.69], [-2.0, 2.96, 23.23], [-0.35, 1.12, 22.87], [-2.78, 0.35, 22.53], [-5.06, 1.04, 22.02], [-0.18, 3.63, 21.66], [-2.75, 2.37, 21.0], [-2.09, 4.85, 20.69], [-0.78, 0.66, 20.69], [-7.82, 2.92, 33.05], [-2.37, 6.37, 32.52], [-4.65, 5.53, 32.44], [-6.87, 6.38, 31.84], [-6.01, 3.74, 31.64], [-4.41, 7.44, 30.82], [-8.32, 4.64, 31.11], [-2.84, 5.57, 30.3], [-5.81, 5.54, 29.88], [-4.28, 3.75, 29.26], [-6.64, 2.94, 29.28], [-8.95, 3.75, 28.61], [-4.09, 6.37, 28.23], [-6.42, 4.77, 27.63], [-6.41, 7.23, 27.63], [-4.82, 2.94, 27.01], [-7.76, 2.94, 26.57], [-2.32, 6.39, 25.96], [-4.72, 5.57, 25.98], [-7.0, 6.38, 25.35], [-6.06, 3.75, 24.99], [-4.45, 7.4, 24.3], [-8.35, 4.6, 24.34], [-2.86, 5.58, 23.64], [-5.74, 5.57, 23.3], [-4.39, 3.69, 22.73], [-6.74, 2.92, 22.55], [-9.0, 3.77, 21.88], [-3.94, 6.3, 21.59], [-6.35, 4.79, 20.99], [-6.33, 7.16, 21.21], [-5.06, 2.7, 20.44]], "largest_force_eV_per_A": 0.023}, "run_times": ["structure search with the learned potential PET-MAD and D3 (160 atoms): 217 s on 16 vCPUs (AMD EPYC).", "r²SCAN+rVV10 relaxation of a slab in our DFT code, 7 runs (64 to 160 atoms): 42 to 514 s each on 16 vCPUs (AMD EPYC, Intel Xeon).", "r²SCAN+rVV10 single point of a slab in our DFT code, 7 runs (64 to 160 atoms): 102 to 704 s each on 16 vCPUs (Intel Xeon)."]}